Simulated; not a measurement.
{"formula": "LaAsOSe2", "space_group": "P4/nmm", "property": "refractive index and optical absorption", "method": {"name": "r²SCAN+rVV10 by independent particles, moved to HSE06's gap, without excitons, local fields, phonons or spin–orbit coupling", "program": "dft", "known_error": "In our tests on 54 crystals with direct gaps over 1.2 eV, it missed the refractive index measured below the gap by 3% on average, while Abbe numbers were about a quarter too high, and absorption near the edge was often only half the measured."}, "notes": ["Local fields would lower the index and the absorption most for light polarised perpendicular to its layers. In our tests on four layered semiconductors, that index less the one within the layers was 0.2 to 0.6 too high, so a large birefringence may be half the real one, and a small one many times too small or of the wrong sign. r²SCAN+rVV10 misplaces the f levels of La, so the transitions from or to them are unreliable.", "Coordinates of k are in the reciprocal axes of the conventional cell."], "caution": "Some of these results are doubtful; see the notes after them.", "values": {"refractive_index_at_long_wavelengths": 6.22, "electronic_permittivity": 43.5, "refractive_index_at_589_nm": 1.79, "refractive_index_at_589_nm_by_polarisation": {"across c": 1.15, "along c": 3.06}, "birefringence_at_long_wavelengths": 4.644, "birefringence_at_589_nm": 1.914, "abbe_number": null, "onset_of_direct_absorption_at_1_per_μm_eV": 0.52, "onset_above_band_gap_eV": 0.01, "onset_of_direct_absorption_at_10_per_μm_eV": 0.68, "direct_absorption_at_589_nm_per_μm": 62, "efficiency_of_an_ideal_solar_cell_0.5_μm_thick_by_direct_absorption_percent": 15.2}, "structure": {"origin_choice": 2, "cell": {"a": 3.962, "c": 14.083}, "sites": [["La", "2c", 0.25, 0.25, 0.0909], ["As", "2c", 0.25, 0.25, 0.6302], ["O", "2a", 0.75, 0.25, 0], ["Se", "2c", 0.25, 0.25, 0.3956], ["Se", "2c", 0.25, 0.25, 0.797]], "relaxed_in": "r²SCAN+rVV10", "starting_structure": "a calculated one from the Alexandria database"}, "ground_state": {"method": "r²SCAN+rVV10", "program": "dft", "energy_above_hull_meV_per_atom": 62, "magnetic_order": "none"}, "notes_on_the_results": {"notes": ["Every transition is moved up by 0.16 eV, which makes the least direct gap 0.52 eV, as in HSE06. That is also its band gap, to within 0.02 eV.", "The transition across r²SCAN+rVV10's least direct gap, at a point near k = (0.48, 0, 0.44), is allowed: its Kane energy 2|p|²/m is 4.19 eV, as a mean over polarisations (6.3 across c and 0.00 along c). Another strong transition lies only 0.04 eV higher, and isn't counted.", "Some polarisation reaches 1 per μm at 0.52 eV, and at 0.91 eV all of them do, a spread of 0.39 eV. By axis, it is first reached at 0.52 eV across c and 0.91 eV along c.", "Up to 8 eV, the mean ε₂, smoothed by 0.1 eV, has peaks of 100 at 1.0 eV, 12 at 4.2 eV, 5.0 at 5.4 eV and 5.9 at 7.4 eV.", "Light of 589 nm lies above the direct gap, so the index there is the real part of a complex one, which we haven't tested and which can change fast with the wavelength. The mean index doesn't rise from 656 nm to 486, where it is 2.08 and 1.61, so it has no Abbe number.", "The mean indices, the absorption, its onsets and the efficiency are from n and k averaged over the three principal polarisations, whose permittivities are the eigenvalues of the complex tensor. The electronic permittivity is the mean of those eigenvalues in the static limit, and so needn't be the mean index squared. At 589 nm the three polarisations have indices of 1.15, 1.15 and 3.06, and coefficients 4πk/λ of 89, 89 and 8.5 per μm. Where the polarisations differ much, a real film or powder can be far from their mean, depending on its grains' size and orientation. For the first and second polarisations, ε₁ is negative, and a flat face would reflect 79% of the light, so the coefficient says how fast light dies away inside the crystal, and not how much of a beam is absorbed. Strong transitions at lower photon energies push at least one polarisation's ε₁ near or below zero there. Local fields and those transitions' lifetimes would move and weaken that resonance, so the values at this wavelength are only rough.", "Sunlight (AM1.5G) offers 66.6 mA/cm² above the band gap of 0.51 eV, of which a film 500 nm thick on a mirror, with no reflection at its front, absorbs 66.3. With only the radiative loss of a perfect absorber with that gap, a film's efficiency would be 15.2%.", "Spin–orbit coupling, which is left out, narrows the band gap by 0.07 eV, and may move the onsets by as much.", "The onsets share the error of HSE06's gap. In our tests on 27 semiconductors to which it gave under 1 eV, HSE06 missed the measured gap by 0.2 eV on average.", "The remaining notes are on the crystal's structure and ground state.", "In r²SCAN+rVV10, a gap as narrow as this crystal's is often half the real one, or less."]}, "run_times": {"this_property": ["HSE06 single point with band energies (10 atoms, 98 k-points, bands at 8 k-points): 41 s on 16 vCPUs (AMD EPYC).", "r²SCAN+rVV10 single point with independent-particle optics (10 atoms, 243 k-points, 130 bands, k·p interpolation between the k-points): 98 s on 4 vCPUs (AMD EPYC).", "r²SCAN+rVV10 single point with independent-particle optics (10 atoms, 243 k-points, 1 k-point for the optics, 37 empty bands): 27 s on 4 vCPUs (AMD EPYC).", "Together these used 19 vCPU-minutes."]}}